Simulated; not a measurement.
{"formula": "Rb2VSe2S", "space_group": "C2/m", "property": "relaxed structure and formation energy", "method": {"name": "r²SCAN+rVV10", "program": "dft"}, "notes": ["A learned potential took the relaxation's first steps, and DFT finished it. No distortion of lower symmetry was looked for, except any that an order of spins or orbitals brings, so the crystal may be unstable against one.", "The hull is built from a list of measured and predicted phases of these elements, in the same method. Most of those were relaxed by a learned potential and then loosely by DFT, which in a few left the potential's cell as it was.", "In our tests the cohesive energies of 22 transition metals missed by 0.4 eV per atom on average, and a compound carries its elements' errors in proportion.", "A label such as Rb1 counts that element's sites, in the structure's order.", "The formation energy is relative to bcc Rb, bcc V, trigonal Se and orthorhombic S₈."], "caution": "Some of these results are doubtful; see the notes after them.", "structure": {"cell": {"a": 13.627, "b": 7.042, "c": 9.842, "beta": 126.21}, "sites": [["Rb", "4i", 0.0835, 0, 0.3521], ["Rb", "4i", 0.2879, 0, 0.1796], ["V", "4i", 0.3971, 0, 0.839], ["Se", "4i", 0.2057, 0, 0.7723], ["Se", "4i", 0.3974, 0, 0.6082], ["S", "4g", 0, 0.2498, 0]], "relaxed_in": "r²SCAN+rVV10", "before_relaxation": {"source": "a calculated one from the Open Quantum Materials Database", "space_group": "C2/m", "cell": {"a": 14.123, "b": 7.181, "c": 10.089, "beta": 127.01}, "sites": [["Rb", "4i", 0.0822, 0, 0.3519], ["Rb", "4i", 0.3026, 0, 0.1877], ["V", "4i", 0.3967, 0, 0.8415], ["Se", "4i", 0.2105, 0, 0.7779], ["Se", "4i", 0.3914, 0, 0.61], ["S", "4g", 0, 0.2539, 0]]}}, "values": {"formation_energy_eV_per_atom": -1.305, "energy_above_hull_meV_per_atom": 5, "cohesive_energy_eV_per_atom": 3.82, "band_gap_eV": 0.85, "gap_is_direct": false, "least_direct_gap_eV": 0.99, "density_g_per_cm3": 3.59, "volume_Å3_per_atom": 31.75, "magnetic_order": "none", "dimensions_of_bonding": 3, "is_polar": false, "nearest_neighbours_Å": {"V–S": 2.23, "V–Se": 2.27, "Rb–Se": 3.37}, "neighbours": {"Rb1": "5 Se at 3.37 to 3.54 Å and 2 S at 3.43 Å", "Rb2": "5 Se (1 at 3.47, 1 at 3.49 and 3 at 3.55 Å) and 2 S at 3.66 Å", "V": "2 S at 2.23 Å, 2 Se at 2.27 and 2.28 Å and 1 V at 2.72 Å [VS₂Se₂ tetrahedron, angles 105 to 113°]", "Se1": "1 V at 2.28 Å and 5 Rb at 3.37 to 3.55 Å", "Se2": "1 V at 2.27 Å and 5 Rb at 3.45 to 3.55 Å", "S": "2 V at 2.23 Å (75° apart) and 4 Rb (2 at 3.43 and 2 at 3.66 Å)"}, "lowest_mixture_of_other_formulas": [{"formula": "Rb3VSe4", "space_group": "Pnma", "share_of_atoms": 0.667, "formation_energy_eV_per_atom": -1.274, "structure_is_from": "Alexandria"}, {"formula": "Rb3VS4", "space_group": "Pnma", "share_of_atoms": 0.222, "formation_energy_eV_per_atom": -1.405, "structure_is_from": "the Materials Project"}, {"formula": "VS", "space_group": "P6_3/mmc", "share_of_atoms": 0.111, "formation_energy_eV_per_atom": -1.338, "structure_is_from": "the Materials Project"}], "energy_above_that_mixture_meV_per_atom": 5}, "notes_on_the_results": {"notes": ["Through its 2 Se and 2 S, V shares an edge with 1 V. That count leaves out Rb.", "Another structure of this formula, one from OQMD in space group P-1, lies 1 meV per atom above the crystal, which counts as a tie, and has nearly the same volume.", "No lower state came from starting with parallel or opposed spins. The first, coarse run had moments, which died in the relaxation.", "The band gap is indirect, from the zone-boundary point k = (0.5, 0.5, −0.5) to Γ. The least direct gap lies at a point near k = (0, 0.43, 0). Here k is in the reciprocal axes of the conventional cell.", "At its size, the gap in r²SCAN+rVV10 is typically 20 to 40% too narrow, by our tests, and can be under half the real one."], "on_the_method": {"known_error": "On compounds with a large volume per atom in our tests, it missed measured formation enthalpies by 0.06 eV per atom and volumes by 1.7% on average. Its competing phases and elements may have used any of our builds. Put on one zero, their energies agreed within 0.13 meV per atom in nine of ten, but about one magnetic run in fifty ended in another state."}}, "run_times": {"relaxation_and_ground_state": ["The learned potential PET-OMat, first guess at the structure, which DFT may not use (12 atoms): 9 s on 4 vCPUs (AMD EPYC).", "r²SCAN+rVV10 single point, 2 runs (12 atoms): 17 s (48 k-points, light settings) and 19 s (30 k-points, spin-polarised) on 4 vCPUs (Intel Xeon).", "r²SCAN+rVV10 single point, 4 runs (12 atoms): from 14 s to 27 s (both of those: 48 k-points, spin-polarised, light settings) on 16 vCPUs (Intel Xeon), summing to 80 s.", "r²SCAN+rVV10 relaxation, 2 runs (12 atoms, 48 k-points, spin-polarised): 18 s (6 steps) and 24 s (7 steps) on 16 vCPUs (Intel Xeon).", "r²SCAN+rVV10 single point with band energies, 2 runs (12 atoms, 60 k-points): 14 s (bands at 22 k-points) and 25 s (bands at 107 k-points) on 16 vCPUs (Intel Xeon).", "Together these used 46 vCPU-minutes."]}}